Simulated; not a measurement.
{"formula": "Li2TeI6", "space_group": "R-3", "property": "relaxed structure and formation energy", "method": {"name": "r²SCAN+rVV10", "program": "our DFT code", "known_error": "On layered crystals in our tests, it missed measured formation enthalpies by 0.08 eV per atom and volumes by 1.9% on average. Its competing phases and elements may have used any of our builds. Put on one zero, their energies agreed within 0.13 meV per atom in nine of ten, but about one magnetic run in fifty ended in another state."}, "notes": ["A learned potential took the relaxation's first steps, and DFT finished it. No distortion of lower symmetry was looked for, except any that an order of spins or orbitals brings, so the crystal may be unstable against one.", "The values with spin–orbit coupling rest on a further run, with no atom moved. All the others leave it out. In our tests on six compounds, our DFT code and VASP differed by 0.01 eV per atom on average in the coupling's effect on the formation energy.", "The hull is built from a list of measured and predicted phases of these elements, in the same method. Most of those were relaxed by a learned potential and then loosely by DFT, which in a few left the potential's cell as it was.", "The formation energy is relative to bcc Li, trigonal Te and solid I₂.", "The gap of a halide in r²SCAN+rVV10 is typically 25 to 35% too narrow, by our tests.", "With spin–orbit coupling a gap in r²SCAN+rVV10 is usually too narrow, so it needn't be nearer the real one than the gap without."], "values": {"formation_energy_eV_per_atom": -0.702, "energy_above_hull_meV_per_atom": 0, "cohesive_energy_eV_per_atom": 2.31, "band_gap_eV": 2.17, "gap_is_direct": false, "least_direct_gap_eV": 2.19, "density_g_per_cm3": 4.79, "volume_Å3_per_atom": 34.77, "magnetic_order": "none", "formation_energy_with_spin_orbit_eV_per_atom": -0.69, "band_gap_with_spin_orbit_eV": 1.69, "least_direct_gap_with_spin_orbit_eV": 1.76, "dimensions_of_bonding": 2, "is_polar": false, "nearest_neighbours_Å": {"Te–I": 2.96, "Li–I": 2.97}, "neighbours": {"Li": "6 I (3 at 2.97 and 3 at 2.98 Å) [LiI₆ octahedron]", "Te": "6 I at 2.96 Å [TeI₆ octahedron]", "I": "1 Te at 2.96 Å and 2 Li at 2.97 and 2.98 Å"}, "lowest_mixture_of_other_formulas": [{"formula": "TeI4", "space_group": "Pnma", "share_of_atoms": 0.556, "formation_energy_eV_per_atom": -0.13, "structure_is_from": "the Materials Project"}, {"formula": "LiI", "space_group": "Fm-3m", "share_of_atoms": 0.444, "formation_energy_eV_per_atom": -1.365, "structure_is_from": "the Materials Project"}], "energy_above_that_mixture_meV_per_atom": -23}, "structure": {"cell": {"a": 7.284, "c": 20.431}, "sites": [["Li", "6c", 0, 0, 0.3326], ["Te", "3a", 0, 0, 0], ["I", "18f", -0.0002, 0.3365, 0.7502]], "relaxed_in": "r²SCAN+rVV10", "before_relaxation": {"source": "a calculated one, made by putting other elements into a structure from the Materials Project or the Crystallography Open Database and relaxing it with the learned potential PET-OMat", "space_group": "R-3", "cell": {"a": 7.41, "c": 22.268}, "sites": [["Li", "6c", 0, 0, 0.3327], ["Te", "3a", 0, 0, 0], ["I", "18f", 0.0024, 0.3382, 0.7431]]}}, "notes_on_the_results": {"notes": ["Through its 6 I, Li shares edges with 3 Li and 3 Te. Through its 6 I, Te shares edges with 6 Li.", "The strongest bonds, judged by their lengths, form layers, and the shortest contact between those is I–I at 4.17 Å.", "Another structure of this formula, one built by analogy with a form of Li₂UI₆, in space group P-31c, is level with the crystal, and has nearly the same volume.", "No moments survive from a start with parallel spins.", "The band gap is indirect, from a point near k = (0, 0.24, 0.33) to a point near k = (0.19, 0.1, 0.17). At their nearest, the two edges' k-points lie 0.17 Å⁻¹ apart. The least direct gap lies at a point near k = (0.14, 0.14, 0.25). Here k is in the reciprocal axes of the conventional cell."]}, "run_times": {"relaxation_and_ground_state": ["Our DFT code, r²SCAN+rVV10 single point, 2 runs (9 atoms): 9 s (25 k-points) and 14 s (3×3×3 k-mesh, spin-polarised) on 4 vCPUs (Intel Xeon).", "Our DFT code, r²SCAN+rVV10 relaxation (9 atoms, 3×3×3 k-mesh, 7 steps): 21 s on 4 vCPUs (Intel Xeon).", "Our DFT code, r²SCAN+rVV10 relaxation (9 atoms, 5×5×5 k-mesh, 2 steps): 7 s on 16 vCPUs (Intel Xeon).", "Our DFT code, r²SCAN+rVV10 single point with band energies, 2 runs (9 atoms, 50 k-points): 8 s (bands at 75 k-points) and 18 s (bands at 52 k-points) on 16 vCPUs (Intel Xeon).", "Our DFT code, r²SCAN+rVV10 single point with band energies (9 atoms, 50 k-points, bands at 15 k-points): 16 s on 4 vCPUs (Intel Xeon).", "Our DFT code, r²SCAN+rVV10+SOC single point with band energies, 2 runs (9 atoms, 25 k-points): 12 s (bands at 10 k-points) and 22 s (with a search for the band edges over many further k-points) on 16 vCPUs (Intel Xeon).", "Together these used 22 vCPU-minutes."]}}